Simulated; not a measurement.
{"formula": "ScPdSn4", "space_group": "I4/mcm", "property": "Mössbauer parameters", "of": {"nucleus": "119Sn"}, "method": {"name": "r²SCAN", "program": "dft", "known_error": "In our tests its isomer shifts missed 27 measured ones by 0.12 mm/s on average, and its splittings were typically a quarter off, and too large for tin(II)."}, "notes": ["The parameters are for atoms at rest. Velocities are for the γ ray of 23.87 keV. The splitting has the sign of eQVzz, for the excited level's tabulated quadrupole moment Q of −132 mb (Stone, IAEA, INDC(NDS)-0833, 2021).", "The isomer shift is against CaSnO₃ or SnO₂, from the density at the nucleus by a straight line that is fitted to the measured shifts of 27 sites. How well it ranks similar crystals hasn't been tested.", "Spin–orbit coupling is left out, which can move the gradients at and beside Sn. In our tests it moved some heavy elements' by next to nothing, and Bi's in Bi₂Se₃ by over half.", "Where the asymmetry is near 1, the signs and Vzz's axis say little.", "The remaining notes are on the crystal's structure and ground state.", "r²SCAN puts grey tin, the reference for Sn, about 0.1 eV per atom too far below white tin, the metal (against the real difference in Mehl et al., arXiv:2010.07168). So a metal's formation energy can be about 0.1 eV too high for each Sn atom, as our fit to measured intermetallics also finds, with a wide scatter. That changes its energy above the hull only where elemental Sn is a competing phase."], "values": {"sites": {"Sn": {"isomer_shift_mm_per_s": 2.21, "quadrupole_splitting_mm_per_s": 0.84, "Vzz_1e21_V_per_m2": 8.84, "asymmetry": 1.0}}}, "structure": {"cell": {"a": 6.507, "c": 13.215}, "sites": [["Sc", "4a", 0, 0, 0.25], ["Pd", "4c", 0, 0, 0], ["Sn", "16l", 0.1618, 0.6618, 0.1106]], "relaxed_in": "r²SCAN", "starting_structure": "a calculated one from the Alexandria database"}, "ground_state": {"method": "r²SCAN", "program": "dft", "energy_above_hull_meV_per_atom": 102, "magnetic_order": "none"}, "notes_on_the_results": {"notes": ["At Sn the asymmetry is so near 1 that the quadrupole splitting and Vzz have no sign.", "By Löwdin's projections, Sn's valence shell holds 1.49 s and 2.68 p electrons, of which the p orbital along the axis of Vzz holds 0.96 electrons, and the two across it 0.86 each on average. These counts move charge from anions to cations, so they compare only between sites with like neighbours, and to about 0.03 electron. In our tests an imbalance of under 0.2 electron followed the gradient poorly. In a few test crystals an s electron was worth about +3.6 mm/s of shift, and a p electron −0.4."]}, "run_times": {"this_property": ["r²SCAN single point with electric field gradients (12 atoms, 800 k-points): 19 s on 16 vCPUs (Intel Xeon).", "r²SCAN single point with electric field gradients (12 atoms, 392 k-points): 55 s on 4 vCPUs (Intel Xeon).", "r²SCAN single point (12 atoms, 392 k-points): 57 s on 4 vCPUs (Intel Xeon).", "Together these used 13 vCPU-minutes."]}}